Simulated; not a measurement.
{"material": "amorphous Si₂₉Se₇₁", "nominal_atomic_percent": {"Se": 71.0, "Si": 29.0}, "how_its_cells_were_made": "A learned potential (a NEP) cooled 6 melts of about 100 atoms (starting temperature 1200 K) at 0.7 K/ps, under 0.3 GPa, and another, PET-MAD, annealed them. VASP, in r²SCAN+rVV10 without spin, then relaxed each glass's atoms and volume at 0 K. The melts were cooled under a load, which was chosen to bring six trial glasses near their measured densities. So fast a quench leaves more disorder than a real glass has, and the composition may really crystallise or unmix.", "cell": "Number 1 of 6. One cell's values scatter about the glass's.", "atoms_in_the_cell": {"Se": 71, "Si": 29}, "structure": {"method": "A learned potential's quench, last relaxed in r²SCAN+rVV10 by our DFT code.", "cubic_cell_side_angstrom": 14.485, "positions_angstrom": {"Se": [[10.71, 3.57, 9.63], [12.57, 11.78, 12.74], [8.1, 2.61, 6.51], [12.04, 7.9, 13.33], [10.96, 0.47, 7.71], [2.01, 12.91, 10.56], [6.13, 8.07, 3.57], [2.98, 8.62, 12.36], [1.52, 4.97, 12.74], [4.23, 6.83, 6.47], [10.04, 7.32, 3.44], [4.41, 10.74, 5.98], [6.47, 10.85, 11.71], [2.87, 12.65, 3.0], [8.5, 0.74, 4.96], [7.08, 1.52, 8.31], [4.83, 1.67, 2.0], [2.4, 13.16, 14.17], [7.89, 13.33, 6.19], [12.5, 1.15, 4.46], [13.57, 2.57, 11.88], [6.24, 4.71, 8.74], [13.42, 12.72, 2.31], [2.43, 9.47, 8.63], [4.22, 5.98, 0.9], [4.16, 9.85, 0.89], [13.8, 9.33, 10.23], [11.04, 4.42, 13.41], [1.32, 2.47, 0.98], [0.39, 4.5, 0.32], [10.89, 10.84, 4.75], [0.43, 9.96, 0.19], [1.76, 2.29, 4.44], [11.05, 9.94, 1.21], [9.75, 3.67, 3.68], [7.78, 2.94, 11.7], [9.97, 9.61, 10.96], [13.44, 8.31, 3.5], [12.88, 6.05, 10.28], [11.41, 8.04, 6.81], [7.8, 4.9, 0.42], [11.85, 1.73, 1.08], [3.15, 3.09, 7.67], [8.5, 6.38, 11.45], [7.69, 9.71, 6.7], [4.99, 13.09, 8.65], [7.8, 7.37, 7.05], [9.98, 13.37, 2.48], [5.95, 13.03, 0.41], [2.35, 6.11, 9.59], [0.84, 7.65, 0.62], [14.02, 1.88, 9.66], [11.07, 0.22, 11.27], [2.46, 8.69, 3.52], [8.48, 12.73, 9.48], [4.94, 5.23, 12.18], [11.33, 5.67, 6.52], [4.87, 2.38, 14.22], [12.22, 11.93, 8.98], [3.5, 5.06, 3.0], [13.02, 4.76, 3.25], [6.8, 11.5, 3.33], [4.89, 0.56, 5.25], [3.43, 1.9, 9.73], [9.09, 12.5, 13.33], [3.74, 13.25, 12.19], [0.54, 7.02, 6.41], [0.83, 10.93, 5.65], [7.66, 9.38, 0.34], [5.61, 8.21, 9.92], [1.67, 14.26, 7.15]], "Si": [[11.83, 2.84, 3.08], [13.66, 7.63, 11.73], [11.97, 14.48, 2.56], [2.98, 1.4, 6.16], [6.26, 9.93, 4.91], [11.76, 1.55, 9.55], [8.83, 4.61, 12.87], [0.68, 8.76, 4.92], [6.2, 9.74, 2.01], [2.96, 2.9, 2.55], [3.02, 14.25, 9.0], [8.64, 11.45, 11.33], [11.05, 5.46, 4.25], [11.49, 8.65, 4.63], [11.44, 11.62, 2.65], [10.62, 13.48, 9.41], [3.91, 12.09, 1.03], [6.84, 4.89, 10.93], [5.61, 4.54, 14.27], [7.17, 11.4, 13.81], [12.7, 9.94, 14.11], [1.21, 7.24, 12.88], [5.83, 6.89, 8.1], [3.33, 8.09, 10.21], [12.05, 4.22, 11.34], [6.04, 14.4, 7.1], [2.37, 7.4, 7.68], [2.77, 10.78, 4.4], [12.03, 10.62, 10.83]]}}, "density": {"method": "The volume that VASP's r²SCAN+rVV10 gave after the learned potential's quench.", "known_error": "It was about 4% under the measured density in 32 chalcogenide glasses and films.", "g_per_cm3": 3.51}, "thermal_conductivity": {"method": "Calculated by the harmonic theory of Allen and Feldman, in r²SCAN+rVV10 without spin, by our plane-wave PAW DFT code. That relaxed the cell's atoms again at its volume, to 0.003 eV/Å, and found its force constants by perturbation theory, at 300 eV and Γ. They were interpolated to 4×4×4 wavevectors, with the long-ranged forces of the Born charges. A mode's diffusivity sums its couplings to the others by the heat flux, and we gave that sum's delta function a Gaussian's standard deviation of 0.48 meV, which is four spacings of the lower half of the modes. The modes have Bose–Einstein statistics, and the structure is frozen at every temperature. Anharmonicity, the long free paths of sound waves, any electrons' heat and a film's interfaces are left out.", "known_error": "It usually reads low, and it failed its check on changes. For about 35 chalcogenide glasses and films at room temperature, it gave a median of about 0.75 of the measured value, and 0.6 to 1.15 for eight in ten. Most bulk selenides read about 0.7, as did Ge₂Sb₂Te₅, the best-measured film, while one laboratory's films and two Te-rich glasses mostly read high. It followed the changes among bulk Ge–Ga–Se glasses, but among like tellurides it did worse than assuming none. Other temperatures are unchecked, and many such glasses soften or crystallise below 600 K.", "at_300_k_w_per_m_k": 0.161, "along_x_y_and_z_at_300_k_w_per_m_k": [0.126, 0.191, 0.164], "by_temperature_w_per_m_k": {"100 K": 0.127, "150 K": 0.141, "200 K": 0.151, "250 K": 0.157, "300 K": 0.161, "400 K": 0.165, "500 K": 0.167, "600 K": 0.169}}, "dielectric_response": {"method": "Perturbation theory in r²SCAN+rVV10 by our DFT code, on one shifted k-point, with the ions' part from the harmonic modes at Γ. One soft mode can dominate that part in a cell.", "known_error": "These weren't checked against measurements, and defect levels in a quenched cell's gap can inflate them. In 99 chalcogenide cells the electronic constant was a median 6% above that of a method in VASP, and the static one 9%.", "electronic_dielectric_constant": 4.92, "static_dielectric_constant": 6.02, "mean_born_charges_e": {"Se": -0.89, "Si": 2.18}}, "run_times": ["r²SCAN+rVV10 relaxation, perturbation theory with a field and Allen–Feldman sums in our DFT code (100 atoms): 1,120 s on 16 vCPUs (AMD EPYC)."]}